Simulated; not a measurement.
{"formula": "In5GaF8", "space_group": "I-4", "property": "Seebeck coefficient against doping and temperature", "of": {"carriers": "electrons"}, "method": {"name": "Boltzmann equation at a constant relaxation time, on r²SCAN's bands with spin–orbit coupling", "program": "The DFT code and BoltzTraP2 26.3.1", "known_error": "In our only tests with gaps over 1 eV in r²SCAN, on three oxides and TiCoSb, whose gaps reach 2.2 eV, it fell short of all 14 measured coefficients, typically by a third."}, "notes": ["BoltzTraP2 interpolated the bands from 183 k-points that symmetry leaves distinct, and misses further points near the edges by about 2 meV.", "Each mass is that of one parabolic band with as many electrons and the same conductivity or Seebeck coefficient.", "The values without an axis are for grains of all orientations side by side.", "While one sign of carrier conducts, the coefficient depends on how the relaxation time changes with energy, and not on its length. The second set of values has scattering in proportion to the density of states, which in doped crystals missed measurements by more, nearly always falling short, and sometimes had the wrong sign.", "The highest power factor is sought among the dopings of 10¹⁷ to 10²¹ per cm³ that give the coefficient the carriers' own sign, and leave the Fermi level within 0.5 eV of the gap.", "Doping only moves the Fermi level in the static crystal's bands, which is crude at 10²¹ per cm³. Phonon drag and polarons are left out, and whether the crystal can be so doped or so heated isn't calculated.", "The remaining notes are on the crystal's structure and ground state.", "The gap of a halide in r²SCAN is typically 25 to 35% too narrow, by our tests."], "values": {"net_doping_per_cm3": [1e+18, 1e+19, 1e+20, 1e+21], "seebeck_coefficient_microvolt_per_K": {"300 K": [-545, -349, -165, -47], "600 K": [-639, -441, -248, -83], "900 K": [-688, -490, -293, -108]}, "seebeck_coefficient_with_scattering_by_density_of_states_microvolt_per_K": {"300 K": [-487, -292, -114, 10], "600 K": [-575, -377, -184, -18], "900 K": [-628, -430, -234, -52]}, "seebeck_coefficient_by_axis_microvolt_per_K": {"a": {"300 K": [-546, -349, -166, -48], "600 K": [-640, -442, -249, -84], "900 K": [-688, -490, -294, -108]}, "c": {"300 K": [-544, -347, -164, -43], "600 K": [-636, -438, -245, -82], "900 K": [-686, -488, -292, -109]}}, "conductivity_over_relaxation_time_1e18_per_ohm_m_s": {"300 K": [0.043, 0.43, 4.1, 28], "600 K": [0.035, 0.34, 3.3, 23], "900 K": [0.026, 0.25, 2.5, 18]}, "conductivity_over_relaxation_time_by_axis_1e18_per_ohm_m_s": {"a": {"300 K": [0.045, 0.45, 4.3, 30], "600 K": [0.036, 0.36, 3.5, 24], "900 K": [0.027, 0.27, 2.6, 19]}, "c": {"300 K": [0.04, 0.4, 3.8, 25], "600 K": [0.032, 0.31, 3.0, 20], "900 K": [0.023, 0.23, 2.2, 16]}}, "fermi_level_above_the_conduction_band_bottom_eV": {"300 K": [-0.1, -0.04, 0.04, 0.19], "600 K": [-0.26, -0.14, -0.01, 0.16], "900 K": [-0.46, -0.28, -0.09, 0.12]}, "conductivity_mass_in_electron_masses": {"300 K": [0.65, 0.65, 0.68, 1.0], "600 K": [0.81, 0.82, 0.85, 1.2], "900 K": [1.1, 1.1, 1.1, 1.6]}, "seebeck_mass_in_electron_masses": {"300 K": [1.5, 1.5, 1.5, 1.6], "600 K": [1.5, 1.5, 1.5, 1.4], "900 K": [1.5, 1.5, 1.5, 1.3]}, "highest_power_factor_over_relaxation_time_1e10_W_per_m_K2_s": {"300 K": 11, "600 K": 24, "900 K": 28}, "doping_at_that_power_factor_per_cm3": {"300 K": 1e+20, "600 K": 3e+20, "900 K": 4e+20}, "seebeck_coefficient_at_that_power_factor_microvolt_per_K": {"300 K": -139, "600 K": -168, "900 K": -186}, "gap_of_these_bands_eV": 2.61}, "structure": {"cell": {"a": 7.323, "c": 10.393}, "sites": [["In", "2a", 0, 0, 0], ["In", "8g", 0.0167, 0.2429, 0.6229], ["Ga", "2c", 0, 0.5, 0.25], ["F", "8g", 0.0144, 0.3103, 0.8444], ["F", "8g", 0.0713, 0.313, 0.1532]], "relaxed_in": "r²SCAN", "starting_structure": "a calculated one from the Alexandria database"}, "ground_state": {"method": "r²SCAN", "program": "dft", "energy_above_hull_meV_per_atom": 87, "magnetic_order": "none"}, "notes_on_the_results": {"notes": ["The bands have a gap of 2.61 eV, against a gap of 2.62 eV without spin–orbit coupling.", "Within 0.3 eV of their bottom, the conduction bands have minima at the zone-boundary point k = (0.5, 0, 0.5) (4 valleys) and at the zone-boundary point k = (0, 0, 1) (one valley, in one spin–orbit branch, 0.27 eV higher). Here k is in the reciprocal axes of the conventional cell. Valleys with a barrier of under 15 meV between them count as one. Where the coupling parts the spins, a valley that is named for a point may lie beside it."]}, "run_times": {"this_property": ["r²SCAN+SOC single point with band energies, 3 runs (14 atoms, 4×4×4 k-mesh): from 26 s (bands at 21 k-points) to 89 s (bands at 149 k-points) on 16 vCPUs (Intel Xeon), summing to 2.7 min.", "BoltzTraP2, band interpolation and Boltzmann transport (14 atoms, 16 bands, 183 irreducible k-points): 5 s on 4 vCPUs (AMD EPYC).", "BoltzTraP2, band interpolation and search for valleys (14 atoms, 16 bands, 183 irreducible k-points): 4 s on 4 vCPUs (AMD EPYC).", "Together these used 43 vCPU-minutes."]}}